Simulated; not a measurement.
{"formula": "BaLa2PdO5", "space_group": "P4/mbm", "property": "Seebeck coefficient against doping and temperature", "of": {"carriers": "electrons"}, "method": {"name": "Boltzmann equation at a constant relaxation time, on r²SCAN's bands with spin–orbit coupling", "program": "The DFT code and BoltzTraP2 26.3.1"}, "notes": ["BoltzTraP2 interpolated the bands from 64 k-points that symmetry leaves distinct, and misses further points near the edges by about 1 meV.", "Each mass is that of one parabolic band with as many electrons and the same conductivity or Seebeck coefficient.", "The values without an axis are for grains of all orientations side by side.", "While one sign of carrier conducts, the coefficient depends on how the relaxation time changes with energy, and not on its length. The second set of values has scattering in proportion to the density of states, which in doped crystals missed measurements by more, nearly always falling short, and sometimes had the wrong sign.", "Doping only moves the Fermi level in the static crystal's bands, which is crude at 10²¹ per cm³. Phonon drag and polarons are left out, and whether the crystal can be so doped or so heated isn't calculated.", "The remaining notes are on the crystal's structure and ground state.", "In our tests on compounds of Rh, Ir, Pd, Pt or Au with oxygen or a halogen, the gap in r²SCAN was typically 30 to 50% narrower than HSE06's, which may itself be too wide."], "caution": "Some of these results are doubtful; see the notes after them.", "structure": {"cell": {"a": 6.886, "c": 5.939}, "sites": [["Ba", "2a", 0, 0, 0], ["La", "4h", 0.1747, 0.6747, 0.5], ["Pd", "2d", 0, 0.5, 0], ["O", "2b", 0, 0, 0.5], ["O", "8k", 0.3581, 0.8581, 0.2448]], "relaxed_in": "r²SCAN", "starting_structure": "a calculated one from the Open Quantum Materials Database"}, "values": {"net_doping_per_cm3": [1e+18, 1e+19, 1e+20, 1e+21], "seebeck_coefficient_microvolt_per_K": {"300 K": [-821, -622, -424, -224], "600 K": [-838, -639, -440, -238], "900 K": [-838, -640, -441, -238]}, "seebeck_coefficient_with_scattering_by_density_of_states_microvolt_per_K": {"300 K": [-840, -642, -444, -251], "600 K": [-871, -672, -474, -273], "900 K": [-868, -670, -472, -270]}, "seebeck_coefficient_by_axis_microvolt_per_K": {"a": {"300 K": [-819, -620, -422, -221], "600 K": [-834, -636, -437, -235], "900 K": [-836, -637, -438, -235]}, "c": {"300 K": [-830, -632, -434, -236], "600 K": [-850, -652, -453, -251], "900 K": [-848, -650, -451, -248]}}, "conductivity_over_relaxation_time_1e18_per_ohm_m_s": {"300 K": [0.0032, 0.032, 0.32, 3.0], "600 K": [0.0021, 0.021, 0.21, 2.0], "900 K": [0.0016, 0.016, 0.16, 1.5]}, "conductivity_over_relaxation_time_by_axis_1e18_per_ohm_m_s": {"a": {"300 K": [0.004, 0.04, 0.4, 3.8], "600 K": [0.0026, 0.026, 0.25, 2.4], "900 K": [0.0019, 0.019, 0.19, 1.8]}, "c": {"300 K": [0.0017, 0.017, 0.17, 1.6], "600 K": [0.0013, 0.013, 0.12, 1.2], "900 K": [0.00099, 0.0099, 0.099, 0.95]}}, "fermi_level_above_the_conduction_band_bottom_eV": {"300 K": [-0.2, -0.14, -0.08, -0.02], "600 K": [-0.44, -0.32, -0.21, -0.08], "900 K": [-0.69, -0.51, -0.33, -0.15]}, "conductivity_mass_in_electron_masses": {"300 K": [8.7, 8.7, 8.7, 9.2], "600 K": [13, 13, 13, 14], "900 K": [18, 18, 18, 19]}, "seebeck_mass_in_electron_masses": {"300 K": [13, 13, 13, 12], "600 K": [7.2, 7.2, 7.1, 6.6], "900 K": [4.8, 4.8, 4.8, 4.4]}, "highest_power_factor_over_relaxation_time_1e10_W_per_m_K2_s": {"300 K": 15, "600 K": 11, "900 K": 8.6}, "doping_at_that_power_factor_per_cm3": {"300 K": 1e+21, "600 K": 1e+21, "900 K": 1e+21}, "seebeck_coefficient_at_that_power_factor_microvolt_per_K": {"300 K": -224, "600 K": -238, "900 K": -238}, "gap_of_these_bands_eV": 2.77}, "ground_state": {"method": "r²SCAN", "program": "dft", "energy_above_hull_meV_per_atom": 0, "magnetic_order": "none"}, "notes_on_the_results": {"notes": ["The electrons are so heavy that they may hop rather than move in bands, which the calculation assumes.", "The bands have a gap of 2.77 eV, against a gap of 2.80 eV without spin–orbit coupling. r²SCAN puts empty f bands too low and filled ones too high, so these results would be unreliable if the narrow f bands of La lay near a band edge, which this calculation doesn't tell.", "Within 0.3 eV of their bottom, the conduction bands have minima at a point near k = (0.5, 0, 0.28) (one valley) and at R (2 valleys, 0.02 eV higher). Here k is in the reciprocal axes of the conventional cell. Valleys with a barrier of under 15 meV between them count as one.", "The highest power factor is sought among the dopings of 10¹⁷ to 10²¹ per cm³ that give the coefficient the carriers' own sign, and leave the Fermi level within 0.5 eV of the gap. At 300, 600 and 900 K it is still rising at one of those limits."], "on_the_method": {"known_error": "In our only tests with gaps over 1 eV in r²SCAN, on three oxides and TiCoSb, whose gaps reach 2.2 eV, it fell short of all 14 measured coefficients, typically by a third."}}, "run_times": {"this_property": ["r²SCAN+SOC single point with band energies, 2 runs (18 atoms, 36 k-points): 32 s (bands at 24 k-points) and 40 s (bands at 76 k-points) on 16 vCPUs (AMD EPYC).", "BoltzTraP2, band interpolation and Boltzmann transport (18 atoms, 14 bands, 64 irreducible k-points): 3 s on 4 vCPUs (AMD EPYC).", "BoltzTraP2, band interpolation and search for valleys (18 atoms, 14 bands, 64 irreducible k-points): 3 s on 4 vCPUs (AMD EPYC).", "Together these used 20 vCPU-minutes."]}}